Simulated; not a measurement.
{"formula": "Sc6IrPt5", "space_group": "Cmmm", "property": "electric field gradients and quadrupole couplings", "method": {"name": "r²SCAN", "program": "dft", "known_error": "In our tests on 74 crystals, 83 quadrupole couplings of various elements lay typically 10% from the measured ones, and within 25% four times in five, though small ones can be far off."}, "notes": ["Spin–orbit coupling is left out, which can move the gradients at and beside Ir and Pt. In our tests it moved some heavy elements' by next to nothing, and Bi's in Bi₂Se₃ by over half."], "caution": "Some of these results are doubtful; see the notes after them.", "structure": {"cell": {"a": 4.643, "b": 13.929, "c": 6.507}, "sites": [["Sc", "4k", 0, 0, 0.2479], ["Sc", "8n", 0, 0.3348, 0.2484], ["Ir", "2b", 0.5, 0, 0], ["Pt", "2c", 0.5, 0, 0.5], ["Pt", "4i", 0, 0.1647, 0], ["Pt", "4j", 0, 0.1682, 0.5]], "relaxed_in": "r²SCAN", "starting_structure": "a calculated one from the Alexandria database"}, "values": {"sites": null}, "ground_state": {"method": "r²SCAN", "program": "dft", "energy_above_hull_meV_per_atom": 22, "magnetic_order": "none"}, "notes_on_the_results": {"notes": ["The gradients are for atoms at rest. Vzz is the tensor's principal value of largest size, in 10²¹ V/m², and η its asymmetry. C_Q is the size of eQVzz/h, for ¹⁹¹Ir, which has spin 3/2 and Q = +816 mb (Stone, IAEA, INDC(NDS)-0833, 2021). A site's number counts its element's sites in the structure's order. None is given as a value, since a gradient at Ir didn't settle.", "The gradient at Ir didn't settle, since its Vzz of about +1.00 changes by 0.35 on a coarser mesh of k-points.", "Vzz at other sites: Sc1 −0.45, Sc2 −0.48, Pt1 −5.75, Pt2 +1.32, Pt3 −0.65 (with η = 0.87, so of unsure sign). Vzz at Pt2 and Pt3 is unsure, since it changes much with the k-points.", "At another element's site that isn't called unsure, a coarser mesh of k-points may change the gradient by up to a quarter, or by 0.04 × 10²¹ V/m² where it is small.", "The remaining notes are on the crystal's structure and ground state.", "The crystal's relaxation began in space group P2/m with 12 atoms in the primitive cell, and ended within 0.03 Å of the higher symmetry of space group Cmmm."]}, "run_times": {"this_property": ["r²SCAN single point with electric field gradients, 2 runs (12 atoms, 800 eV cutoff): 45 s (440 k-points) and 99 s (900 k-points) on 16 vCPUs (AMD EPYC)."]}}